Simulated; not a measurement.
{"formula": "ScGa7N8", "space_group": "Cm", "property": "a calculation that gave no result", "of": {"calculation": "a search for hops in a learned potential", "settings": {"ion": "Sc", "by": "interstitial"}}, "method": {"name": "a search for hops in a learned potential, for the crystal as relaxed in r²SCAN", "program": "UPET 0.3.1, and the DFT code"}, "notes": ["The remaining notes are on the crystal's structure and ground state.", "The gap in r²SCAN is typically 20 to 30% too narrow, by our tests."], "structure": {"cell": {"a": 10.434, "b": 6.445, "c": 7.64, "beta": 133}, "sites": [["Sc", "2a", 0, 0, 0], ["Ga", "2a", 0.0884, 0, 0.6671], ["Ga", "2a", 0.504, 0, 0.0043], ["Ga", "2a", 0.5812, 0, 0.6645], ["Ga", "4b", 0.2518, 0.2526, 0.5012], ["Ga", "4b", 0.338, 0.248, 0.1709], ["N", "2a", 0.1984, 0, 0.9997], ["N", "2a", 0.2771, 0, 0.6679], ["N", "2a", 0.6937, 0, 0.0023], ["N", "2a", 0.7623, 0, 0.6538], ["N", "4b", 0.027, 0.2599, 0.1763], ["N", "4b", 0.4406, 0.2518, 0.5021]], "relaxed_in": "r²SCAN", "starting_structure": "an ordered model of a disordered alloy, made by putting other elements into a structure from the Materials Project or the Crystallography Open Database and relaxing it with the learned potential PET-OMat"}, "ground_state": {"method": "r²SCAN", "program": "dft", "energy_above_hull_meV_per_atom": 71, "magnetic_order": "none"}, "notes_on_the_results": {"notes": ["No barrier is given for interstitial Sc, since the search in the learned potential failed to reach the saddle of a hop that may decide the barrier, and a second search, in PET-OMat, gave no sound path either. So DFT had no sound path to calculate. The search ran in the learned potential PET-MAD, in a supercell of 64 atoms that repeats every 10.0 Å, with the crystal's lattice held. The interstitial and its saddles were then relaxed again in a cell of 320 atoms (15.3 Å), whose energies are given. The potential has no notion of charge. The interstitial can rest in several forms. Form A is at (0.23, 0.50, 0.28), with 5 N at 1.98 to 2.29 Å and 6 Ga at 2.49 to 2.83 Å. Form B, which is 0.27 eV higher, is at (0.01, 0.50, 0.33), with 4 N at 2.01 to 2.33 Å, 2 more N at 2.42 Å and 6 Ga at 2.42 to 2.66 Å. Form C, which is 0.53 eV higher, is at (0.53, 0.20, 0.86), with 3 N at 1.96 to 2.22 Å, 2 more N at 2.30 to 2.33 Å and 5 Ga at 2.53 to 2.81 Å. Form D, which is 0.71 eV higher, is at (0.56, 0.00, 0.70), with 4 N at 1.99 to 2.30 Å and 4 Ga at 2.57 to 2.99 Å (1 atom of Ga has moved 2.2 Å). Form E, which is 0.93 eV higher, is at (0.26, 0.24, 0.83), with 5 N at 2.04 to 2.37 Å and 5 Ga at 2.39 to 2.64 Å. Energies are counted from the interstitial's lowest form. The interstitial's lowest hops are one from form B to form E, of 3.20 Å along ⟨112⟩, with its saddle at 1.42 eV (2.80 in the smaller cell); one from form C to form C, in which 2 atoms move together, by 2.30 and 2.30 Å, at 1.67 eV; one from form C to form E, in which 2 atoms move together, by 2.53 and 2.30 Å, at 2.33 eV; one from form C to form E, of 2.63 Å, at 2.35 eV; one from form A to form D, of 3.46 Å in the ac plane, at 2.35 eV. Of 19 candidate hops, 12 were followed to a saddle. As the potential relaxes them, without DFT, the hops that it followed to a saddle cross the crystal along b at 2.33 eV, which is at best an upper limit. That figure doesn't count as a value. Halfway along, and roughly relaxed by the potential in the smaller cell, 3 hops whose saddles weren't reached lie at 1.08 eV, 1.13 eV and 1.41 eV. The search broke down there, so that is no result. Their bands had their highest images at 10.87 eV, 15.78 eV and 25.53 eV when given up, which is no result either. The search was then repeated with PET-OMat as the potential. As the potential relaxes them, without DFT, the hops that it followed to a saddle cross the crystal along b at 1.98 eV, which is at best an upper limit. That figure doesn't count as a value. Halfway along, and roughly relaxed by the potential in the smaller cell, one hop whose saddle wasn't reached lies at 0.88 eV (though its saddle is probably over 1.30). The search broke down there, so that is no result. Its band had its highest image at 36.30 eV when given up, which is no result either. Every barrier, place, length and energy here, but the perfect crystal's, comes from structures that the learned potential relaxed and DFT didn't. Fixed settings of the search for hops, unless a run says otherwise: BFGS relaxes the defect's forms to 0.015 eV/Å or for 150 steps, whichever comes first. A band starts with 5 to 9 images between its ends, and has springs of 1 eV/Å² and the improved tangent. FIRE moves it to 0.3 eV/Å or for 25 steps, and then, with its top image climbing and looser limits for the others, to 0.04 eV/Å or for 80 steps. A band that passes a resting place is split there. A top image that hasn't settled is then moved on its own, by BFGS. A hop is given up if its ends relax to other places, if over 0.12 eV/Å is left on its top image, or if an atom jumps over 2.2 Å between images. In a larger cell BFGS relaxes each form and saddle to 0.01 eV/Å or for 110 steps, with a saddle kept from moving along its band. Any band still running 120 minutes into the search is stopped, and so is any relaxation at 180 minutes. Within one search, any second potential only recalculates the energies, with no atom moved, and its figures aren't given here."]}, "run_times": {"this_calculation": ["The learned potential PET-MAD, relaxations and nudged elastic bands for an interstitial's hops (65 atoms, at least 12 paths, minima and saddles relaxed again with 321 atoms): 92 min on 16 vCPUs (Intel Xeon).", "The learned potential PET-OMat, relaxations and nudged elastic bands for an interstitial's hops (65 atoms, at least 18 paths, minima and saddles relaxed again with 321 atoms): 75 min on 16 vCPUs (AMD EPYC).", "Together these used 45 vCPU-hours."]}}